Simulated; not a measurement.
{"series": "Ru(Me-amd)* → Ru(CH3NC(CH3)NCH2)* + H* (Me-amd is N,N'-dimethylacetamidinate, C4H9N2), on the clean faces of conductors", "what_changes": "the face", "about": "These values are gathered from the members' own records, and the series may have further members that aren't given here. A pair of members is compared in the methods that have both. The methods disagree on it if two put it in opposite orders, each by more than any stated margin, and it's otherwise too close to tell if one is within that margin. Signs are counted likewise. A percentage is null where the mean size is within the margin. Agreement between methods doesn't show that they're right.", "quantities": [{"quantity": "the reaction's energy, in eV", "methods_and_checks": ["Plane-wave PAW DFT. rev-vdW-DF2 made the structures and vibrations, from starts that learned potentials proposed, and r²SCAN+rVV10, optB88-vdW and RPBE are single points on those structures. optB88-vdW is close kin to rev-vdW-DF2, so their agreement shows little, and RPBE has no dispersion, so it binds large fragments too weakly. A star marks what is adsorbed. Each fragment is alone in its cell on a clean face, where a film that grows is crowded and rough. Energies are electronic, with no zero-point energy unless they say so. Against 9 binding energies of H, O and small molecules on Ru, Rh and Ir, derived from measurements, the mean absolute error was 0.33 eV (29% of the mean size) in rev-vdW-DF2, 0.49 (43%) in r²SCAN+rVV10, 0.33 (29%) in optB88-vdW and 0.29 (25%) in RPBE. In rev-vdW-DF2, all of them were too strong. RPBE's error is mostly that of NH₃ and two alkanes, which it binds too weakly or not at all. In rev-vdW-DF2, 7 differences between them of over 0.2 eV (0.61 on average) were 25% off, and 100% had the right sign. So rev-vdW-DF2 missed our pass mark (0.2 eV and 25%, with differences under 50% off and 85% right in sign). Trends between faces are barely tested. No measured case had a halogen, a precursor or a large ligand, or was on Mo or a compound. In all 26 whole reactions that were checked against tabulated enthalpies (of metal halides, carbonyls and RuO₄), all four methods put the way from the gaseous precursor to the film too far uphill, by a mean 1.6 to 1.9 eV a molecule (47% to 57% of the mean size). Their spread doesn't show this error, and how it's shared among the steps is unknown."], "members": [{"member": "CsCl-type RuSi(110)", "rev-vdW-DF2": 0.02, "r²SCAN+rVV10": 0.01, "optB88-vdW": 0.12, "RPBE": 0.48}, {"member": "Ru(0001)", "rev-vdW-DF2": -0.42, "r²SCAN+rVV10": -0.47, "optB88-vdW": -0.28, "RPBE": -0.53}, {"member": "Ru(10-11)", "rev-vdW-DF2": -0.33, "r²SCAN+rVV10": -0.34, "optB88-vdW": -0.31, "RPBE": -0.64}, {"member": "Ru(10-15)", "rev-vdW-DF2": -0.28, "r²SCAN+rVV10": -0.31, "optB88-vdW": -0.25, "RPBE": -0.41}, {"member": "RuAl(100)", "rev-vdW-DF2": -0.47, "r²SCAN+rVV10": -0.26, "optB88-vdW": -0.56, "RPBE": -0.63}, {"member": "RuAl(110)", "rev-vdW-DF2": -0.43, "r²SCAN+rVV10": -0.6, "optB88-vdW": -0.26, "RPBE": 0.19}], "agreement": {"margin": 0.05, "all methods but RPBE": {"on_each_member's_sign": {"agree": 5, "disagree": 0, "too_close_to_tell": 1}, "on_each_pair's_order": {"agree": 5, "disagree": 3, "too_close_to_tell": 7}}, "all methods": {"on_each_member's_sign": {"agree": 4, "disagree": 1, "too_close_to_tell": 1}, "on_each_pair's_order": {"agree": 5, "disagree": 7, "too_close_to_tell": 3}}, "r²SCAN+rVV10 against rev-vdW-DF2": {"on_each_member's_sign": {"agree": 5, "disagree": 0, "too_close_to_tell": 1}, "on_each_pair's_order": {"agree": 9, "disagree": 1, "too_close_to_tell": 5}, "mean_difference": -0.01, "mean_absolute_difference_as_percent_of_the_mean_size": 24.6, "mean_absolute_difference_in_changes_between_members_as_percent_of_their_mean_size": 68.2}, "optB88-vdW against rev-vdW-DF2": {"on_each_member's_sign": {"agree": 5, "disagree": 0, "too_close_to_tell": 1}, "on_each_pair's_order": {"agree": 7, "disagree": 0, "too_close_to_tell": 8}, "mean_difference": 0.0617, "mean_absolute_difference_as_percent_of_the_mean_size": 28.2, "mean_absolute_difference_in_changes_between_members_as_percent_of_their_mean_size": 57.9}, "RPBE against rev-vdW-DF2": {"on_each_member's_sign": {"agree": 4, "disagree": 1, "too_close_to_tell": 1}, "on_each_pair's_order": {"agree": 7, "disagree": 3, "too_close_to_tell": 5}, "mean_difference": 0.0617, "mean_absolute_difference_as_percent_of_the_mean_size": 91.8, "mean_absolute_difference_in_changes_between_members_as_percent_of_their_mean_size": 218.4}}}, {"quantity": "the barrier, as the rise from the reactants to the highest of them, the top and the products, in eV", "methods_and_checks": ["Plane-wave PAW DFT. rev-vdW-DF2 made the structures and vibrations, from starts that learned potentials proposed, and r²SCAN+rVV10, optB88-vdW and RPBE are single points on those structures. optB88-vdW is close kin to rev-vdW-DF2, so their agreement shows little, and RPBE has no dispersion, so it binds large fragments too weakly. A star marks what is adsorbed. Each fragment is alone in its cell on a clean face, where a film that grows is crowded and rough. Energies are electronic, with no zero-point energy unless they say so. Against 15 barriers of small molecules on Ru, Rh, Ir and NiAl, derived from measurements (three are those of functionals that match molecular beams, one of them RPBE), the mean absolute error was 0.41 eV (46% of the mean size) in rev-vdW-DF2, 0.50 (55%) in r²SCAN+rVV10, 0.35 (39%) in optB88-vdW and 0.16 (18%) in RPBE. On average rev-vdW-DF2 put the 7 from the gas 0.56 eV (77%) too low, the 5 splittings on the surface 0.29 eV (31%) too low and the 3 recombinations 0.28 eV (22%) too high. In rev-vdW-DF2, 29 differences between them of over 0.2 eV (0.87 on average) were 58% off, and 86% had the right sign. So rev-vdW-DF2 missed our pass mark (0.2 eV and 25%, with differences under 50% off and 85% right in sign). RPBE met it. Trends between faces are barely tested. No measured case had a halogen, a precursor or a large ligand, or was on Mo or a silicide. In all 26 whole reactions that were checked against tabulated enthalpies (of metal halides, carbonyls and RuO₄), all four methods put the way from the gaseous precursor to the film too far uphill, by a mean 1.6 to 1.9 eV a molecule (47% to 57% of the mean size). Their spread doesn't show this error, and how it's shared among the steps is unknown."], "members": [{"member": "CsCl-type RuSi(110)", "rev-vdW-DF2": 0.87, "r²SCAN+rVV10": 0.91, "optB88-vdW": 0.97, "RPBE": 1.13}, {"member": "Ru(0001)", "rev-vdW-DF2": 0.26, "r²SCAN+rVV10": 0.25, "optB88-vdW": 0.45, "RPBE": 0.65}, {"member": "Ru(10-11)", "rev-vdW-DF2": 0.6, "r²SCAN+rVV10": 0.66, "optB88-vdW": 0.62, "RPBE": 0.29}, {"member": "Ru(10-15)", "rev-vdW-DF2": 0.59, "r²SCAN+rVV10": 0.61, "optB88-vdW": 0.65, "RPBE": 0.46}, {"member": "RuAl(100)", "rev-vdW-DF2": 0.94, "r²SCAN+rVV10": 0.99, "optB88-vdW": 1.03, "RPBE": 0.68}, {"member": "RuAl(110)", "rev-vdW-DF2": 0.49, "r²SCAN+rVV10": 0.44, "optB88-vdW": 0.62, "RPBE": 1.33}], "agreement": {"margin": 0.05, "all methods but RPBE": {"on_each_member's_sign": {"agree": 6, "disagree": 0}, "on_each_pair's_order": {"agree": 12, "disagree": 0, "too_close_to_tell": 3}}, "all methods": {"on_each_member's_sign": {"agree": 6, "disagree": 0}, "on_each_pair's_order": {"agree": 6, "disagree": 7, "too_close_to_tell": 2}}, "r²SCAN+rVV10 against rev-vdW-DF2": {"on_each_member's_sign": {"agree": 6, "disagree": 0}, "on_each_pair's_order": {"agree": 14, "disagree": 0, "too_close_to_tell": 1}, "mean_difference": 0.0183, "mean_absolute_difference_as_percent_of_the_mean_size": 6.1, "mean_absolute_difference_in_changes_between_members_as_percent_of_their_mean_size": 16.5}, "optB88-vdW against rev-vdW-DF2": {"on_each_member's_sign": {"agree": 6, "disagree": 0}, "on_each_pair's_order": {"agree": 12, "disagree": 0, "too_close_to_tell": 3}, "mean_difference": 0.0983, "mean_absolute_difference_as_percent_of_the_mean_size": 15.7, "mean_absolute_difference_in_changes_between_members_as_percent_of_their_mean_size": 23.5}, "RPBE against rev-vdW-DF2": {"on_each_member's_sign": {"agree": 6, "disagree": 0}, "on_each_pair's_order": {"agree": 6, "disagree": 7, "too_close_to_tell": 2}, "mean_difference": 0.132, "mean_absolute_difference_as_percent_of_the_mean_size": 58.4, "mean_absolute_difference_in_changes_between_members_as_percent_of_their_mean_size": 177.8}}}]}